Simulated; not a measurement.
{"formula": "Sc2Se3", "space_group": "C2/c", "property": "relaxed structure and formation energy", "method": {"name": "r²SCAN", "program": "dft", "known_error": "On compounds other than oxides and halides in our tests, it missed measured formation enthalpies by 0.06 eV per atom and volumes by 1.6% on average. Its competing phases and elements may have used one too. Put on one zero, their energies agreed within 0.13 meV per atom in nine of ten, but about one magnetic run in fifty ended in another state."}, "notes": ["A learned potential took the relaxation's first steps, and DFT finished it. No distortion of lower symmetry was looked for, except any that an order of spins or orbitals brings, so the crystal may be unstable against one.", "The hull is built from a list of measured and predicted phases of these elements, in the same method. Most of those were relaxed by a learned potential and then loosely by DFT, which in a few left the potential's cell as it was.", "In our tests the cohesive energies of 22 transition metals missed by 0.4 eV per atom on average, and a compound carries its elements' errors in proportion.", "A label such as Sc1 counts that element's sites, in the structure's order.", "The formation energy is relative to hcp Sc (ferromagnetic in r²SCAN, unlike the real metal; the moments lower that metal by about 40 meV per Sc atom) and trigonal Se."], "structure": {"cell": {"a": 6.744, "b": 11.489, "c": 6.634, "beta": 109.78}, "sites": [["Sc", "4e", 0, 0.2464, 0.25], ["Sc", "4e", 0, 0.5876, 0.25], ["Se", "4c", 0.25, 0.25, 0], ["Se", "8f", 0.2371, 0.4135, 0.5006]], "relaxed_in": "r²SCAN", "before_relaxation": {"source": "a calculated one from the Alexandria database", "space_group": "C2/c", "cell": {"a": 6.77, "b": 11.531, "c": 6.647, "beta": 109.79}, "sites": [["Sc", "4e", 0, 0.2472, 0.25], ["Sc", "4e", 0, 0.5875, 0.25], ["Se", "4c", 0.25, 0.25, 0], ["Se", "8f", 0.2386, 0.414, 0.5009]]}}, "values": {"formation_energy_eV_per_atom": -1.935, "energy_above_hull_meV_per_atom": 35, "cohesive_energy_eV_per_atom": 5.06, "band_gap_eV": 0.93, "gap_is_direct": false, "least_direct_gap_eV": 1.14, "density_g_per_cm3": 4.49, "volume_Å3_per_atom": 24.19, "magnetic_order": "none", "dimensions_of_bonding": 3, "is_polar": false, "nearest_neighbours_Å": {"Sc–Se": 2.66}, "neighbours": {"Sc1": "6 Se (2 at 2.68, 2 at 2.70 and 2 at 2.74 Å) [ScSe₆ octahedron]", "Sc2": "6 Se (2 at 2.66, 2 at 2.68 and 2 at 2.74 Å) [ScSe₆ octahedron]", "Se1": "4 Sc (2 at 2.68 and 2 at 2.74 Å)", "Se2": "4 Sc at 2.66 to 2.74 Å"}, "shortest_distances_of_other_pairs_Å": {"Sc–Sc": 3.83}, "lowest_mixture_of_other_formulas": [{"formula": "Sc5Se8", "space_group": "C2/m", "share_of_atoms": 0.65, "formation_energy_eV_per_atom": -1.818, "structure_is_from": "Alexandria"}, {"formula": "Sc3Se4", "space_group": "C2/m", "share_of_atoms": 0.35, "formation_energy_eV_per_atom": -1.966, "structure_is_by_analogy": true}], "energy_above_that_mixture_meV_per_atom": -65}, "measured": ["Measured on Sc2Se3 (Fddd): band gap 2.13 eV.", "Measured on Sc2Se3 (Fddd): cohesive energy 4.91 eV per atom (heats of formation).", "Measured on Sc2Se3 (Sc2S3 type, orthorhombic, Fddd): density 4.55 g/cm³ (298 K)."], "notes_on_the_results": {"notes": ["Through its 6 Se, each Sc shares edges with 7 Sc, and corners with 4 Sc (Sc–Se–Sc 175 to 180°).", "The crystal lies 35 meV per atom above another structure of this formula, one from the Materials Project in space group Fddd. That structure has a formation energy of −1.970 eV per atom and 24.3 Å³ per atom, and is listed with 20 atoms in its primitive cell. On its own mesh of k-points, that structure's gap is 1.0 eV in r²SCAN (a full calculation, which looks between those k-points, may find it up to 1 eV narrower, or closed). The Materials Project or the COD lists a sample in that space group.", "No moments survive from a start with parallel spins.", "The band gap is indirect, from Γ to the zone-boundary point k = (0, 1, 0). The least direct gap lies at the zone-boundary point k = (0, 1, 0). Here k is in the reciprocal axes of the conventional cell.", "At its size, the gap in r²SCAN is typically 20 to 40% too narrow, by our tests, and can be under half the real one."]}, "run_times": {"relaxation_and_ground_state": ["The learned potential PET-MAD, first guess at the structure, which DFT may not use (10 atoms): 10 s on 4 vCPUs (Intel Xeon).", "r²SCAN single point, 2 runs (10 atoms): 15 s (36 k-points, spin-polarised) and 15 s (180 k-points) on 4 vCPUs (AMD EPYC).", "r²SCAN relaxation (10 atoms, 100 k-points, 5 steps): 10 s on 16 vCPUs (AMD EPYC).", "r²SCAN single point with band energies (10 atoms, 96 k-points, bands at 150 k-points): 14 s on 16 vCPUs (AMD EPYC).", "r²SCAN single point with band energies (10 atoms, 96 k-points, bands at 10 k-points): 14 s on 4 vCPUs (AMD EPYC).", "Together these used 10 vCPU-minutes."]}}